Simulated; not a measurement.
{"formula": "Ti5AlPb2", "space_group": "I4/mcm", "property": "relaxed structure and formation energy", "method": {"name": "r²SCAN", "program": "our DFT code", "known_error": "On alloys and other crystals with few anions or none in our tests, it missed measured formation enthalpies by 0.05 eV per atom and volumes by 1.5% on average. Its competing phases and elements may have used one too. Put on one zero, their energies agreed within 0.13 meV per atom in nine of ten, but about one magnetic run in fifty ended in another state."}, "notes": ["A learned potential took the relaxation's first steps, and DFT finished it. No distortion of lower symmetry was looked for, except any that an order of spins or orbitals brings, so the crystal may be unstable against one.", "The values with spin–orbit coupling rest on a further run, with no atom moved and the spins started along c. All the others leave it out. In our tests on six compounds, our DFT code and VASP differed by 0.01 eV per atom on average in the coupling's effect on the formation energy.", "The hull is built from a list of measured and predicted phases of these elements, in the same method. Most of those were relaxed by a learned potential and then loosely by DFT, which in a few left the potential's cell as it was.", "In our tests the cohesive energies of 22 transition metals missed by 0.4 eV per atom on average, and a compound carries its elements' errors in proportion.", "Without spin–orbit coupling, which lowers free atoms of Tl, Pb, Bi and Po, the cohesive energy is too high.", "The states at the Fermi level are averaged over about 0.1 eV.", "A label such as Ti1 counts that element's sites, in the structure's order.", "The formation energy is relative to ω-Ti (lower in r²SCAN than its usual form), fcc Al and fcc Pb.", "Our list of phases has no other structure of this formula, so none was compared.", "r²SCAN can give a metal moments that are too large, or that the real one lacks, and can choose the wrong order."], "caution": "Some of these results are doubtful; see the notes after them.", "values": {"formation_energy_eV_per_atom": -0.242, "energy_above_hull_meV_per_atom": 0, "cohesive_energy_eV_per_atom": 4.32, "band_gap_eV": 0.0, "states_at_fermi_level_per_eV_per_atom": 0.8, "unenhanced_sommerfeld_coefficient_mJ_per_K2_per_mol_of_atoms": 1.87, "density_g_per_cm3": 7.57, "volume_Å3_per_atom": 18.67, "magnetic_order": "antiferromagnetic", "kind_of_order_is_decided_in_this_method": false, "net_moment_μB_per_formula_unit": 0.0, "formation_energy_with_spin_orbit_eV_per_atom": -0.253, "band_gap_with_spin_orbit_eV": 0.0, "states_at_fermi_level_with_spin_orbit_per_eV_per_atom": 0.79, "dimensions_of_bonding": 3, "is_polar": false, "nearest_neighbours_Å": {"Al–Al": 2.58, "Ti–Ti": 2.58, "Ti–Al": 2.76, "Ti–Pb": 2.82}, "neighbours": {"Ti1": "10 Ti (2 at 2.58 and 8 at 3.42 Å) and 4 Pb at 2.82 Å", "Ti2": "2 Al at 2.76 Å, 4 Pb (1 at 2.86, 1 at 2.87 and 2 at 3.06 Å) and 9 Ti at 3.02 to 3.44 Å", "Al": "2 Al at 2.58 Å and 8 Ti at 2.76 Å", "Pb": "10 Ti at 2.82 to 3.06 Å"}, "shortest_distances_of_other_pairs_Å": {"Pb–Pb": 3.65}, "lowest_mixture_of_other_formulas": [{"formula": "Ti2Pb", "space_group": "Pnma", "share_of_atoms": 0.75, "formation_energy_eV_per_atom": -0.146, "structure_is_by_analogy": true}, {"formula": "TiAl", "space_group": "P4/mmm", "share_of_atoms": 0.25, "formation_energy_eV_per_atom": -0.444, "structure_is_from": "the Materials Project"}], "energy_above_that_mixture_meV_per_atom": -21}, "structure": {"cell": {"a": 10.751, "c": 5.168}, "sites": [["Ti", "4b", 0, 0.5, 0.25], ["Ti", "16k", 0.0731, 0.2143, 0], ["Al", "4a", 0, 0, 0.25], ["Pb", "8h", 0.165, 0.665, 0]], "relaxed_in": "r²SCAN", "before_relaxation": {"source": "a calculated one from the Materials Cloud three-dimensional crystals database, as copied in the data set Massive Atomic Diversity", "space_group": "I4/mcm", "cell": {"a": 10.596, "c": 5.154}, "sites": [["Ti", "4b", 0, 0.5, 0.25], ["Ti", "16k", 0.0737, 0.2153, 0], ["Al", "4a", 0, 0, 0.25], ["Pb", "8h", 0.1655, 0.6655, 0]]}}, "notes_on_the_results": {"notes": ["The relaxed crystal is itself among the listed phases, one from our own calculations.", "The magnetic order is undecided, since the lowest states are too close to rank with confidence."]}, "run_times": {"relaxation_and_ground_state": ["Our DFT code, r²SCAN single point, 10 runs: from 8 s (16 atoms, 160 k-points, light settings) to 2.2 min (16 atoms, 160 k-points, spin-polarised, light settings) on 4 vCPUs, summing to 8.1 min.", "Our DFT code, r²SCAN single point, 5 runs (spin-polarised): from 8 s (16 atoms, 160 k-points, light settings) to 44 s (16 atoms, 320 k-points) on 16 vCPUs (AMD EPYC), summing to 1.8 min.", "Our DFT code, r²SCAN relaxation, 2 runs (16 atoms, spin-polarised, 4 steps): 24 s (160 k-points) and 54 s (320 k-points) on 16 vCPUs (AMD EPYC).", "Our DFT code, r²SCAN relaxation (32 atoms, 72 k-points, spin-polarised, 4 steps): 63 s on 4 vCPUs (Intel Xeon 6975P-C).", "Our DFT code, r²SCAN single point, 14 runs (spin-polarised, light settings): from 90 s to 13 min (both of those: 16 atoms, 160 k-points) on 4 vCPUs, summing to 92 min.", "Our DFT code, r²SCAN single point, 8 runs (spin-polarised, light settings): from 76 s (32 atoms, 80 k-points) to 8.8 min (16 atoms, 160 k-points) on 16 vCPUs, summing to 37 min.", "Our DFT code, r²SCAN single point, 2 runs (spin-polarised, light settings): 72 s (16 atoms, 160 k-points) and 1.7 min (64 atoms, 48 k-points) on one H100 GPU.", "Our DFT code, r²SCAN single point, with its SCF unconverged (16 atoms, 160 k-points, spin-polarised, light settings): 8.5 min on 4 vCPUs (AMD EPYC 9R45).", "Our DFT code, r²SCAN single point, with its SCF unconverged (64 atoms, 48 k-points, spin-polarised, light settings): 4.5 min on 16 vCPUs (AMD EPYC).", "Our DFT code, r²SCAN single point with band energies (32 atoms, 160 k-points, bands at 66 k-points, spin-polarised): 92 s on 16 vCPUs (Intel Xeon).", "Our DFT code, r²SCAN single point with density of states (32 atoms, 32 k-points, 256-point k-mesh for the density of states, spin-polarised): 42 s on 16 vCPUs (AMD EPYC).", "Our DFT code, r²SCAN+SOC single point with density of states (32 atoms, 32 k-points, 256-point k-mesh for the density of states): 18 min on 16 vCPUs (AMD EPYC).", "Together these used 24 vCPU-hours and 2.9 min of an H100."]}}